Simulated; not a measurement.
{"formula": "Mg3Rh3Zn2B", "space_group": "P-62m", "property": "optical response and colour of a metal", "method": {"name": "r²SCAN", "program": "dft", "known_error": "In our tests on 21 metals, its reflectance near 633 nm missed the measured one by 4 percentage points in the median, but by 19 to 28 in copper, TiN and AuAl₂, and in an earlier test by 38 in VN."}, "notes": ["The spectrum is that of independent particles, without local fields or spin–orbit coupling. The free electrons' damping isn't calculated, but taken as 0.1 eV. The transitions between bands are smeared by 0.1 eV, and their lifetimes, which would smooth peaks and dips, are left out.", "A reflectance is a flat surface's at normal incidence, and the colour is that of its mirror reflection in daylight. They and ε are means over polarisations. The film is free-standing and has that mean ε, and the sunlight is AM1.5G. The sphere is far smaller than the wavelength, and a value for a range is a mean over photon energy. The dip is the lowest clear local minimum from 390 to 750 nm, and its place is only rough.", "The lowest plasmon is taken as the first energy at which ε₁ rises through zero with an ε₂ under 2, or under 5 if that zero is sharp. The strongest peak of energy loss can lie far higher. Over 8 eV ε₁ often grazes zero, so the plasmon can be many eV wide, and another zero could have counted. Its energy hasn't been tested against measurement."], "values": {"unscreened_plasma_energy_of_free_electrons_eV": 3.99, "polarisation_of_plasmon_and_onset": "none, as they are those of the mean ε", "lowest_plasmon_eV": 14.93, "interband_onset_eV": null, "reflectance_percent": {"450 nm": 51, "550 nm": 48, "633 nm": 52, "650 nm": 53}, "permittivity_at_633_nm": {"ε1": 3.2, "ε2": 20}, "dip_in_reflectance": {"wavelength_nm": 520, "reflectance_percent": 47}, "interband_ε2": {"0.5 eV": 34, "0.75 eV": 36, "1 eV": 26, "1.25 eV": 19, "1.5 eV": 20, "2 eV": 19, "3 eV": 20, "5 eV": 6.5}, "colour_CIELAB": {"L*": 75, "a*": 5, "b*": -2, "C*": 5}, "sunlight_absorbed_by_an_opaque_piece_percent": 46, "daylight_through_a_10_nm_film_percent": 26, "width_of_hyperbolic_range_eV": 0.0, "absorption_of_a_small_sphere_in_water_um2_per_um3": {"400 to 700 nm": 12, "700 to 1350 nm": 5.4}, "mean_interband_ε2_from_800_to_2500_nm": 26}, "structure": {"cell": {"a": 6.903, "c": 2.982}, "sites": [["Mg", "3f", 0.3776, 0, 0], ["Rh", "3g", 0.7588, 0, 0.5], ["Zn", "2d", "1/3", "2/3", 0.5], ["B", "1a", 0, 0, 0]], "relaxed_in": "r²SCAN", "starting_structure": "a calculated one from the Alexandria database"}, "ground_state": {"method": "r²SCAN", "program": "dft", "energy_above_hull_meV_per_atom": 26, "magnetic_order": "none"}, "notes_on_the_results": {"notes": ["The mean ε₁ first rises through zero at 1.19 eV, but with an ε₂ of 20 that is too damped to count as a plasmon. The lowest zero that is sharp, or has little loss, is the plasmon at 14.93 eV.", "Up to 8 eV, the mean ε₂ of the transitions between bands has a local peak of 21 at 2.8 eV. It is already over 1 at 0.3 eV, the lowest energy that is looked at, so no onset is given. A clear window, in which it stays under 1 just above the plasmon, is looked for only where the plasmon lies under 5 eV.", "At 633 nm, by axis, ε is −0.93 + 18i across c and 11 + 22i along c. Depending on the polarisation, it reflects 53% across c and 51% along c, a contrast of 3 points by the unrounded values.", "The absorption of a small sphere of it in water has no strong, clear peak between 0.5 and 5 eV, but rises to 80 μm² per μm³ by 5 eV. The sphere's plasmon needs ε₁ near −3.5 and a small ε₂.", "From 0.77 eV to 1.35 eV, ε₁ is negative for one polarisation and positive for another, and that is the widest of several such stretches. But to count as hyperbolic it has to be larger in size than ε₂ in both, and no such range is 0.05 eV wide. Within that stretch it comes nearest at 1.04 eV, where ε is −14 + 30i across c and 9.9 + 15i along c."]}, "run_times": {"this_property": ["r²SCAN single point with independent-particle optics (9 atoms, 735 k-points, 109 bands, k·p interpolation between the k-points): 73 s on 4 vCPUs (AMD EPYC)."]}}